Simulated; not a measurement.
{"series": "A molecule breaks one of a surface atom's bonds (the proton's relay: none; the surface: α-cristobalite SiO₂(101) with 4.9 single silanols per nm²; the site: 1; the bond: to OH; the atom's end groups: (OH); the atom's bonds to the solid: 3; the reacting element: Ge)", "what_changes": "the etchant", "about": "These values are gathered from the members' own records, and the series may have further members that aren't given here. A pair of members is compared in the methods that have both. The methods disagree on it if two put it in opposite orders, each by more than any stated margin, and it's otherwise too close to tell if one is within that margin. Signs are counted likewise. A percentage is null where the mean size is within the margin. Agreement between methods doesn't show that they're right.", "quantities": [{"quantity": "the barrier from the lowest earlier minimum on the surface to the saddle, in eV", "methods_and_checks": ["Plane-wave PAW DFT on slabs in VASP 6.6.1, with no zero-point terms. A learned potential proposed the structures, r²SCAN+rVV10 converged them, and any other method is a single point on those. Where 17 saddles from the same search were set against experiments, mostly for small molecules on silicon and metals, r²SCAN+rVV10's energy from the gas was off by 0.38 eV on average (70% of their mean size), and too low in 16. Against seven measured activation energies of eliminations from silanes, halodisilanes and germanes in the gas, r²SCAN+rVV10 with zero-point terms was off by 0.18 eV on average (8%), and missed our mark on the changes between like reactions (0.28 eV off, or about 100% of their mean size). On those molecules ωB97M-V (7%) and CCSD(T) (5%) met our marks. The highest step of one atom's removal didn't predict the measured activation energies of eight whole etches of Si and SiO₂, and missed our mark. Three of those, all by halogens or their atoms, had a stage for which no path to a stable product was found, and the other five were off by 0.8 eV on average (about 80%). These checks, and any counts of repeated searches, are from calculations in our DFT code, another code. The quickest 26 of 28 steps that were searched afresh in both codes had the same sort of outcome, though in one a search found only a part of the path. Their r²SCAN+rVV10 barriers and other energies differed by a mean 0.018 eV (under 2%), and by at most 0.05 eV but for two reaction energies (0.13 and 0.28 eV), whose searches probably found different products. The other 2 weren't compared. RPBE has no dispersion term, so can put a state that dispersion binds, as it does a large adsorbed molecule, far too high. The methods' agreement is therefore also counted without it. A value “on a cluster” is a hybrid's on the slab, corrected to the named method on a cluster that is cut from it, and so isn't independent of that hybrid's."], "members": [{"member": "HCl", "r²SCAN+rVV10": 0.49, "CCSD(T) on a cluster": 0.73, "HSE06-D3(BJ)": 0.57, "rev-vdW-DF2": 0.49, "RPBE": 0.7, "ωB97M-V on a cluster": 0.57}, {"member": "HF", "r²SCAN+rVV10": 0.87, "CCSD(T) on a cluster": 1.13, "HSE06-D3(BJ)": 1.01, "rev-vdW-DF2": 0.85, "RPBE": 1.04, "ωB97M-V on a cluster": 0.98}], "agreement": {"margin": 0.03, "all methods but CCSD(T) on a cluster and RPBE and ωB97M-V on a cluster": {"on_each_member's_sign": {"agree": 2, "disagree": 0}, "on_each_pair's_order": {"agree": 1, "disagree": 0}}, "all methods": {"on_each_member's_sign": {"agree": 2, "disagree": 0}, "on_each_pair's_order": {"agree": 1, "disagree": 0}}, "HSE06-D3(BJ) against r²SCAN+rVV10": {"on_each_member's_sign": {"agree": 2, "disagree": 0}, "on_each_pair's_order": {"agree": 1, "disagree": 0}, "mean_difference": 0.11, "mean_absolute_difference_as_percent_of_the_mean_size": 16.2, "mean_absolute_difference_in_changes_between_members_as_percent_of_their_mean_size": 15.8}, "rev-vdW-DF2 against r²SCAN+rVV10": {"on_each_member's_sign": {"agree": 2, "disagree": 0}, "on_each_pair's_order": {"agree": 1, "disagree": 0}, "mean_difference": -0.01, "mean_absolute_difference_as_percent_of_the_mean_size": 1.5, "mean_absolute_difference_in_changes_between_members_as_percent_of_their_mean_size": 5.3}, "CCSD(T) on a cluster against r²SCAN+rVV10": {"on_each_member's_sign": {"agree": 2, "disagree": 0}, "on_each_pair's_order": {"agree": 1, "disagree": 0}, "mean_difference": 0.25, "mean_absolute_difference_as_percent_of_the_mean_size": 36.8, "mean_absolute_difference_in_changes_between_members_as_percent_of_their_mean_size": 5.3}, "RPBE against r²SCAN+rVV10": {"on_each_member's_sign": {"agree": 2, "disagree": 0}, "on_each_pair's_order": {"agree": 1, "disagree": 0}, "mean_difference": 0.19, "mean_absolute_difference_as_percent_of_the_mean_size": 27.9, "mean_absolute_difference_in_changes_between_members_as_percent_of_their_mean_size": 10.5}, "ωB97M-V on a cluster against r²SCAN+rVV10": {"on_each_member's_sign": {"agree": 2, "disagree": 0}, "on_each_pair's_order": {"agree": 1, "disagree": 0}, "mean_difference": 0.095, "mean_absolute_difference_as_percent_of_the_mean_size": 14.0, "mean_absolute_difference_in_changes_between_members_as_percent_of_their_mean_size": 7.9}}}, {"quantity": "the largest rise on the whole way from the reactants to the products, any desorption included, in eV", "methods_and_checks": ["Plane-wave PAW DFT on slabs in VASP 6.6.1, with no zero-point terms. A learned potential proposed the structures, r²SCAN+rVV10 converged them, and any other method is a single point on those. Where 17 saddles from the same search were set against experiments, mostly for small molecules on silicon and metals, r²SCAN+rVV10's energy from the gas was off by 0.38 eV on average (70% of their mean size), and too low in 16. Against seven measured activation energies of eliminations from silanes, halodisilanes and germanes in the gas, r²SCAN+rVV10 with zero-point terms was off by 0.18 eV on average (8%), and missed our mark on the changes between like reactions (0.28 eV off, or about 100% of their mean size). On those molecules ωB97M-V (7%) and CCSD(T) (5%) met our marks. The highest step of one atom's removal didn't predict the measured activation energies of eight whole etches of Si and SiO₂, and missed our mark. Three of those, all by halogens or their atoms, had a stage for which no path to a stable product was found, and the other five were off by 0.8 eV on average (about 80%). These checks, and any counts of repeated searches, are from calculations in our DFT code, another code. The quickest 26 of 28 steps that were searched afresh in both codes had the same sort of outcome, though in one a search found only a part of the path. Their r²SCAN+rVV10 barriers and other energies differed by a mean 0.018 eV (under 2%), and by at most 0.05 eV but for two reaction energies (0.13 and 0.28 eV), whose searches probably found different products. The other 2 weren't compared. RPBE has no dispersion term, so can put a state that dispersion binds, as it does a large adsorbed molecule, far too high. The methods' agreement is therefore also counted without it. A value “on a cluster” is a hybrid's on the slab, corrected to the named method on a cluster that is cut from it, and so isn't independent of that hybrid's."], "members": [{"member": "HCl", "r²SCAN+rVV10": 0.49, "CCSD(T) on a cluster": 0.73, "HSE06-D3(BJ)": 0.57, "rev-vdW-DF2": 0.49, "RPBE": 0.7, "ωB97M-V on a cluster": 0.57}, {"member": "HF", "r²SCAN+rVV10": 0.87, "CCSD(T) on a cluster": 1.13, "HSE06-D3(BJ)": 1.01, "rev-vdW-DF2": 0.85, "RPBE": 1.04, "ωB97M-V on a cluster": 0.98}], "agreement": {"margin": 0.03, "all methods but CCSD(T) on a cluster and RPBE and ωB97M-V on a cluster": {"on_each_member's_sign": {"agree": 2, "disagree": 0}, "on_each_pair's_order": {"agree": 1, "disagree": 0}}, "all methods": {"on_each_member's_sign": {"agree": 2, "disagree": 0}, "on_each_pair's_order": {"agree": 1, "disagree": 0}}, "HSE06-D3(BJ) against r²SCAN+rVV10": {"on_each_member's_sign": {"agree": 2, "disagree": 0}, "on_each_pair's_order": {"agree": 1, "disagree": 0}, "mean_difference": 0.11, "mean_absolute_difference_as_percent_of_the_mean_size": 16.2, "mean_absolute_difference_in_changes_between_members_as_percent_of_their_mean_size": 15.8}, "rev-vdW-DF2 against r²SCAN+rVV10": {"on_each_member's_sign": {"agree": 2, "disagree": 0}, "on_each_pair's_order": {"agree": 1, "disagree": 0}, "mean_difference": -0.01, "mean_absolute_difference_as_percent_of_the_mean_size": 1.5, "mean_absolute_difference_in_changes_between_members_as_percent_of_their_mean_size": 5.3}, "CCSD(T) on a cluster against r²SCAN+rVV10": {"on_each_member's_sign": {"agree": 2, "disagree": 0}, "on_each_pair's_order": {"agree": 1, "disagree": 0}, "mean_difference": 0.25, "mean_absolute_difference_as_percent_of_the_mean_size": 36.8, "mean_absolute_difference_in_changes_between_members_as_percent_of_their_mean_size": 5.3}, "RPBE against r²SCAN+rVV10": {"on_each_member's_sign": {"agree": 2, "disagree": 0}, "on_each_pair's_order": {"agree": 1, "disagree": 0}, "mean_difference": 0.19, "mean_absolute_difference_as_percent_of_the_mean_size": 27.9, "mean_absolute_difference_in_changes_between_members_as_percent_of_their_mean_size": 10.5}, "ωB97M-V on a cluster against r²SCAN+rVV10": {"on_each_member's_sign": {"agree": 2, "disagree": 0}, "on_each_pair's_order": {"agree": 1, "disagree": 0}, "mean_difference": 0.095, "mean_absolute_difference_as_percent_of_the_mean_size": 14.0, "mean_absolute_difference_in_changes_between_members_as_percent_of_their_mean_size": 7.9}}}, {"quantity": "the saddle's energy from the gas, in eV", "methods_and_checks": ["Plane-wave PAW DFT on slabs in VASP 6.6.1, with no zero-point terms. A learned potential proposed the structures, r²SCAN+rVV10 converged them, and any other method is a single point on those. Where 17 saddles from the same search were set against experiments, mostly for small molecules on silicon and metals, r²SCAN+rVV10's energy from the gas was off by 0.38 eV on average (70% of their mean size), and too low in 16. Against seven measured activation energies of eliminations from silanes, halodisilanes and germanes in the gas, r²SCAN+rVV10 with zero-point terms was off by 0.18 eV on average (8%), and missed our mark on the changes between like reactions (0.28 eV off, or about 100% of their mean size). On those molecules ωB97M-V (7%) and CCSD(T) (5%) met our marks. The highest step of one atom's removal didn't predict the measured activation energies of eight whole etches of Si and SiO₂, and missed our mark. Three of those, all by halogens or their atoms, had a stage for which no path to a stable product was found, and the other five were off by 0.8 eV on average (about 80%). These checks, and any counts of repeated searches, are from calculations in our DFT code, another code. The quickest 26 of 28 steps that were searched afresh in both codes had the same sort of outcome, though in one a search found only a part of the path. Their r²SCAN+rVV10 barriers and other energies differed by a mean 0.018 eV (under 2%), and by at most 0.05 eV but for two reaction energies (0.13 and 0.28 eV), whose searches probably found different products. The other 2 weren't compared. RPBE has no dispersion term, so can put a state that dispersion binds, as it does a large adsorbed molecule, far too high. The methods' agreement is therefore also counted without it. A value “on a cluster” is a hybrid's on the slab, corrected to the named method on a cluster that is cut from it, and so isn't independent of that hybrid's."], "members": [{"member": "HCl", "r²SCAN+rVV10": 0.09, "CCSD(T) on a cluster": 0.4, "HSE06-D3(BJ)": 0.17, "rev-vdW-DF2": 0.12, "RPBE": 0.59, "ωB97M-V on a cluster": 0.23}, {"member": "HF", "r²SCAN+rVV10": 0.2, "CCSD(T) on a cluster": 0.56, "HSE06-D3(BJ)": 0.39, "rev-vdW-DF2": 0.26, "RPBE": 0.66, "ωB97M-V on a cluster": 0.39}], "agreement": {"margin": 0.03, "all methods but CCSD(T) on a cluster and RPBE and ωB97M-V on a cluster": {"on_each_member's_sign": {"agree": 2, "disagree": 0}, "on_each_pair's_order": {"agree": 1, "disagree": 0}}, "all methods": {"on_each_member's_sign": {"agree": 2, "disagree": 0}, "on_each_pair's_order": {"agree": 1, "disagree": 0}}, "HSE06-D3(BJ) against r²SCAN+rVV10": {"on_each_member's_sign": {"agree": 2, "disagree": 0}, "on_each_pair's_order": {"agree": 1, "disagree": 0}, "mean_difference": 0.135, "mean_absolute_difference_as_percent_of_the_mean_size": 93.1, "mean_absolute_difference_in_changes_between_members_as_percent_of_their_mean_size": 100.0}, "rev-vdW-DF2 against r²SCAN+rVV10": {"on_each_member's_sign": {"agree": 2, "disagree": 0}, "on_each_pair's_order": {"agree": 1, "disagree": 0}, "mean_difference": 0.045, "mean_absolute_difference_as_percent_of_the_mean_size": 31.0, "mean_absolute_difference_in_changes_between_members_as_percent_of_their_mean_size": 27.3}, "CCSD(T) on a cluster against r²SCAN+rVV10": {"on_each_member's_sign": {"agree": 2, "disagree": 0}, "on_each_pair's_order": {"agree": 1, "disagree": 0}, "mean_difference": 0.335, "mean_absolute_difference_as_percent_of_the_mean_size": 231.0, "mean_absolute_difference_in_changes_between_members_as_percent_of_their_mean_size": 45.5}, "RPBE against r²SCAN+rVV10": {"on_each_member's_sign": {"agree": 2, "disagree": 0}, "on_each_pair's_order": {"agree": 1, "disagree": 0}, "mean_difference": 0.48, "mean_absolute_difference_as_percent_of_the_mean_size": 331.0, "mean_absolute_difference_in_changes_between_members_as_percent_of_their_mean_size": 36.4}, "ωB97M-V on a cluster against r²SCAN+rVV10": {"on_each_member's_sign": {"agree": 2, "disagree": 0}, "on_each_pair's_order": {"agree": 1, "disagree": 0}, "mean_difference": 0.165, "mean_absolute_difference_as_percent_of_the_mean_size": 113.8, "mean_absolute_difference_in_changes_between_members_as_percent_of_their_mean_size": 45.5}}}, {"quantity": "the adsorption energy, in eV", "methods_and_checks": ["Plane-wave PAW DFT on slabs in VASP 6.6.1, with no zero-point terms. A learned potential proposed the structures, r²SCAN+rVV10 converged them, and any other method is a single point on those. Where 17 saddles from the same search were set against experiments, mostly for small molecules on silicon and metals, r²SCAN+rVV10's energy from the gas was off by 0.38 eV on average (70% of their mean size), and too low in 16. Against seven measured activation energies of eliminations from silanes, halodisilanes and germanes in the gas, r²SCAN+rVV10 with zero-point terms was off by 0.18 eV on average (8%), and missed our mark on the changes between like reactions (0.28 eV off, or about 100% of their mean size). On those molecules ωB97M-V (7%) and CCSD(T) (5%) met our marks. The highest step of one atom's removal didn't predict the measured activation energies of eight whole etches of Si and SiO₂, and missed our mark. Three of those, all by halogens or their atoms, had a stage for which no path to a stable product was found, and the other five were off by 0.8 eV on average (about 80%). These checks, and any counts of repeated searches, are from calculations in our DFT code, another code. The quickest 26 of 28 steps that were searched afresh in both codes had the same sort of outcome, though in one a search found only a part of the path. Their r²SCAN+rVV10 barriers and other energies differed by a mean 0.018 eV (under 2%), and by at most 0.05 eV but for two reaction energies (0.13 and 0.28 eV), whose searches probably found different products. The other 2 weren't compared. RPBE has no dispersion term, so can put a state that dispersion binds, as it does a large adsorbed molecule, far too high. The methods' agreement is therefore also counted without it. A value “on a cluster” is a hybrid's on the slab, corrected to the named method on a cluster that is cut from it, and so isn't independent of that hybrid's."], "members": [{"member": "HCl", "r²SCAN+rVV10": -0.4, "CCSD(T) on a cluster": -0.32, "HSE06-D3(BJ)": -0.4, "rev-vdW-DF2": -0.36, "RPBE": -0.11, "ωB97M-V on a cluster": -0.34}, {"member": "HF", "r²SCAN+rVV10": -0.66, "CCSD(T) on a cluster": -0.57, "HSE06-D3(BJ)": -0.62, "rev-vdW-DF2": -0.59, "RPBE": -0.38, "ωB97M-V on a cluster": -0.59}], "agreement": {"margin": 0.03, "all methods but CCSD(T) on a cluster and RPBE and ωB97M-V on a cluster": {"on_each_member's_sign": {"agree": 2, "disagree": 0}, "on_each_pair's_order": {"agree": 1, "disagree": 0}}, "all methods": {"on_each_member's_sign": {"agree": 2, "disagree": 0}, "on_each_pair's_order": {"agree": 1, "disagree": 0}}, "HSE06-D3(BJ) against r²SCAN+rVV10": {"on_each_member's_sign": {"agree": 2, "disagree": 0}, "on_each_pair's_order": {"agree": 1, "disagree": 0}, "mean_difference": 0.02, "mean_absolute_difference_as_percent_of_the_mean_size": 3.8, "mean_absolute_difference_in_changes_between_members_as_percent_of_their_mean_size": 15.4}, "rev-vdW-DF2 against r²SCAN+rVV10": {"on_each_member's_sign": {"agree": 2, "disagree": 0}, "on_each_pair's_order": {"agree": 1, "disagree": 0}, "mean_difference": 0.055, "mean_absolute_difference_as_percent_of_the_mean_size": 10.4, "mean_absolute_difference_in_changes_between_members_as_percent_of_their_mean_size": 11.5}, "CCSD(T) on a cluster against r²SCAN+rVV10": {"on_each_member's_sign": {"agree": 2, "disagree": 0}, "on_each_pair's_order": {"agree": 1, "disagree": 0}, "mean_difference": 0.085, "mean_absolute_difference_as_percent_of_the_mean_size": 16.0, "mean_absolute_difference_in_changes_between_members_as_percent_of_their_mean_size": 3.8}, "RPBE against r²SCAN+rVV10": {"on_each_member's_sign": {"agree": 2, "disagree": 0}, "on_each_pair's_order": {"agree": 1, "disagree": 0}, "mean_difference": 0.285, "mean_absolute_difference_as_percent_of_the_mean_size": 53.8, "mean_absolute_difference_in_changes_between_members_as_percent_of_their_mean_size": 3.8}, "ωB97M-V on a cluster against r²SCAN+rVV10": {"on_each_member's_sign": {"agree": 2, "disagree": 0}, "on_each_pair's_order": {"agree": 1, "disagree": 0}, "mean_difference": 0.065, "mean_absolute_difference_as_percent_of_the_mean_size": 12.3, "mean_absolute_difference_in_changes_between_members_as_percent_of_their_mean_size": 3.8}}}, {"quantity": "the reaction energy, in eV", "methods_and_checks": ["Plane-wave PAW DFT on slabs in VASP 6.6.1, with no zero-point terms. A learned potential proposed the structures, r²SCAN+rVV10 converged them, and any other method is a single point on those. Where 17 saddles from the same search were set against experiments, mostly for small molecules on silicon and metals, r²SCAN+rVV10's energy from the gas was off by 0.38 eV on average (70% of their mean size), and too low in 16. Against seven measured activation energies of eliminations from silanes, halodisilanes and germanes in the gas, r²SCAN+rVV10 with zero-point terms was off by 0.18 eV on average (8%), and missed our mark on the changes between like reactions (0.28 eV off, or about 100% of their mean size). On those molecules ωB97M-V (7%) and CCSD(T) (5%) met our marks. The highest step of one atom's removal didn't predict the measured activation energies of eight whole etches of Si and SiO₂, and missed our mark. Three of those, all by halogens or their atoms, had a stage for which no path to a stable product was found, and the other five were off by 0.8 eV on average (about 80%). These checks, and any counts of repeated searches, are from calculations in our DFT code, another code. The quickest 26 of 28 steps that were searched afresh in both codes had the same sort of outcome, though in one a search found only a part of the path. Their r²SCAN+rVV10 barriers and other energies differed by a mean 0.018 eV (under 2%), and by at most 0.05 eV but for two reaction energies (0.13 and 0.28 eV), whose searches probably found different products. The other 2 weren't compared. RPBE has no dispersion term, so can put a state that dispersion binds, as it does a large adsorbed molecule, far too high. The methods' agreement is therefore also counted without it. A value “on a cluster” is a hybrid's on the slab, corrected to the named method on a cluster that is cut from it, and so isn't independent of that hybrid's."], "members": [{"member": "HCl", "note": "It's to the lowest product found. The path's own is -0.11 eV in r²SCAN+rVV10.", "r²SCAN+rVV10": -0.2, "HSE06-D3(BJ)": -0.28, "rev-vdW-DF2": -0.21, "RPBE": -0.24}, {"member": "HF", "r²SCAN+rVV10": -0.09, "CCSD(T) on a cluster": -0.09, "HSE06-D3(BJ)": -0.1, "rev-vdW-DF2": -0.07, "RPBE": -0.24, "ωB97M-V on a cluster": -0.11}], "agreement": {"margin": 0.03, "all methods but RPBE and CCSD(T) on a cluster and ωB97M-V on a cluster": {"on_each_member's_sign": {"agree": 2, "disagree": 0}, "on_each_pair's_order": {"agree": 1, "disagree": 0}}, "all methods": {"on_each_member's_sign": {"agree": 2, "disagree": 0}, "on_each_pair's_order": {"agree": 0, "disagree": 0, "too_close_to_tell": 1}}, "HSE06-D3(BJ) against r²SCAN+rVV10": {"on_each_member's_sign": {"agree": 2, "disagree": 0}, "on_each_pair's_order": {"agree": 1, "disagree": 0}, "mean_difference": -0.045, "mean_absolute_difference_as_percent_of_the_mean_size": 31.0, "mean_absolute_difference_in_changes_between_members_as_percent_of_their_mean_size": 63.6}, "rev-vdW-DF2 against r²SCAN+rVV10": {"on_each_member's_sign": {"agree": 2, "disagree": 0}, "on_each_pair's_order": {"agree": 1, "disagree": 0}, "mean_difference": 0.005, "mean_absolute_difference_as_percent_of_the_mean_size": 10.3, "mean_absolute_difference_in_changes_between_members_as_percent_of_their_mean_size": 27.3}, "RPBE against r²SCAN+rVV10": {"on_each_member's_sign": {"agree": 2, "disagree": 0}, "on_each_pair's_order": {"agree": 0, "disagree": 0, "too_close_to_tell": 1}, "mean_difference": -0.095, "mean_absolute_difference_as_percent_of_the_mean_size": 65.5, "mean_absolute_difference_in_changes_between_members_as_percent_of_their_mean_size": 100.0}}}]}